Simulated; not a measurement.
{"formula": "Y2Al2GeSi", "space_group": "Amm2", "property": "electric field gradients and quadrupole couplings", "method": {"name": "r²SCAN", "program": "dft", "known_error": "In our tests on 74 crystals, 83 quadrupole couplings of various elements lay typically 10% from the measured ones, and within 25% four times in five, though small ones can be far off."}, "notes": ["The gradients are for atoms at rest. Vzz is the tensor's principal value of largest size. A coupling is the size of eQVzz/h, for the isotope's tabulated quadrupole moment Q (Stone, IAEA, INDC(NDS)-0833, 2021). A site's number counts its element's sites in the structure's order."], "caution": "Some of these results are doubtful; see the notes after them.", "structure": {"cell": {"a": 5.732, "b": 4.012, "c": 10.401}, "sites": [["Y", "2a", 0, 0, 0], ["Y", "2b", 0.5, 0, 0.3841], ["Al", "4c", 0.2536, 0, 0.6888], ["Ge", "2a", 0, 0, 0.2939], ["Si", "2b", 0.5, 0, 0.0899]], "relaxed_in": "r²SCAN", "starting_structure": "a calculated one from the Open Quantum Materials Database"}, "values": {"sites": {"Y1": {"Vzz_1e21_V_per_m2": 0.95, "asymmetry": 0.47}, "Y2": {"Vzz_1e21_V_per_m2": -0.62, "asymmetry": 0.2}, "Al": {"Vzz_1e21_V_per_m2": -1.91, "asymmetry": 0.35, "Vzz_axis": "at 82° to its shortest bond (to Si)", "isotope": "27Al", "quadrupole_coupling_size_MHz": 6.77, "highest_NQR_line_MHz": 1.98}, "Ge": {"Vzz_1e21_V_per_m2": 5.91, "asymmetry": 0.82, "isotope": "73Ge", "quadrupole_coupling_size_MHz": 28.0, "highest_NQR_line_MHz": 4.4}, "Si": {"Vzz_1e21_V_per_m2": 2.26, "asymmetry": 0.69}}}, "ground_state": {"method": "r²SCAN", "program": "dft", "energy_above_hull_meV_per_atom": 0, "magnetic_order": "none"}, "notes_on_the_results": {"notes": ["By Löwdin's projections, Al's p orbital along the axis of Vzz holds 0.88 electrons, and the two across it 0.63 each on average. These counts move charge from anions to cations, so they compare only between sites with like neighbours, and to about 0.03 electron. In our tests such counts followed large changes of a gradient, but not always those of about 10%.", "At Y1, Y2, Ge and Si, a coarser mesh of k-points may change the gradient by up to a quarter, or by 0.04 × 10²¹ V/m² where it is small.", "Where the asymmetry is near 1, Vzz's sign and axis say little."]}, "run_times": {"this_property": ["r²SCAN single point with electric field gradients (6 atoms, 3,200 k-points): 18 s on 16 vCPUs (AMD EPYC).", "r²SCAN single point with electric field gradients (6 atoms, 1,512 k-points): 31 s on 4 vCPUs (AMD EPYC).", "r²SCAN single point (6 atoms, 768 k-points): 22 s on 4 vCPUs (AMD EPYC).", "Together these used 8.3 vCPU-minutes."]}}